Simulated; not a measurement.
{"formula": "Sr2CaAsN", "space_group": "Imma", "property": "Seebeck coefficient against doping and temperature", "of": {"carriers": "electrons"}, "method": {"name": "Boltzmann equation at a constant relaxation time, on HSE06's bands with spin–orbit coupling", "program": "The DFT code and BoltzTraP2 26.3.1", "known_error": "In our tests on 16 doped crystals with gaps under 1 eV in r²SCAN, it missed 66 measured coefficients by 20 μV/K in the median, and nine in ten by under 70. Our tests had bands that were fitted to HSE06's levels at fewer k-points."}, "notes": ["Each mass is that of one parabolic band with as many electrons and the same conductivity or Seebeck coefficient.", "The values without an axis are for grains of all orientations side by side.", "While one sign of carrier conducts, the coefficient depends on how the relaxation time changes with energy, and not on its length. The second set of values has scattering in proportion to the density of states, which in doped crystals missed measurements by more, nearly always falling short, and sometimes had the wrong sign.", "Doping only moves the Fermi level in the static crystal's bands, which is crude at 10²¹ per cm³. Phonon drag and polarons are left out, and whether the crystal can be so doped or so heated isn't calculated."], "caution": "Some of these results are doubtful; see the notes after them.", "values": {"net_doping_per_cm3": [1e+18, 1e+19, 1e+20, 1e+21], "seebeck_coefficient_microvolt_per_K": {"300 K": [-312, -136, -40, null], "600 K": [-407, -218, -83, null], "900 K": [-471, -279, -126, null]}, "seebeck_coefficient_with_scattering_by_density_of_states_microvolt_per_K": {"300 K": [-261, -91, -9, null], "600 K": [-346, -158, -26, null], "900 K": [-399, -207, -50, null]}, "seebeck_coefficient_by_axis_microvolt_per_K": {"a": {"300 K": [-310, -134, -37, null], "600 K": [-403, -214, -76, null], "900 K": [-463, -271, -117, null]}, "b": {"300 K": [-321, -146, -51, null], "600 K": [-426, -237, -102, null], "900 K": [-497, -306, -151, null]}, "c": {"300 K": [-311, -135, -38, null], "600 K": [-405, -216, -79, null], "900 K": [-467, -275, -123, null]}}, "conductivity_over_relaxation_time_1e18_per_ohm_m_s": {"300 K": [0.12, 1.1, 7.7, null], "600 K": [0.1, 0.98, 7.4, null], "900 K": [0.089, 0.87, 7.0, null]}, "conductivity_over_relaxation_time_by_axis_1e18_per_ohm_m_s": {"a": {"300 K": [0.17, 1.6, 10, null], "600 K": [0.14, 1.4, 9.6, null], "900 K": [0.12, 1.2, 8.9, null]}, "b": {"300 K": [0.052, 0.51, 4.6, null], "600 K": [0.05, 0.49, 4.6, null], "900 K": [0.048, 0.47, 4.5, null]}, "c": {"300 K": [0.14, 1.3, 8.5, null], "600 K": [0.12, 1.1, 8.1, null], "900 K": [0.1, 0.96, 7.6, null]}}, "undoped_seebeck_coefficient_microvolt_per_K": {"600 K": -312, "900 K": -235}, "undoped_seebeck_coefficient_with_scattering_by_density_of_states_microvolt_per_K": {"600 K": -665, "900 K": -504}, "undoped_seebeck_coefficient_by_axis_microvolt_per_K": {"a": {"600 K": -228, "900 K": -210}, "b": {"600 K": -108, "900 K": -106}, "c": {"600 K": -557, "900 K": -350}}, "undoped_conductivity_over_relaxation_time_1e18_per_ohm_m_s": {"600 K": 6.4e-05, "900 K": 0.0042}, "undoped_conductivity_over_relaxation_time_by_axis_1e18_per_ohm_m_s": {"a": {"600 K": 9.4e-05, "900 K": 0.0058}, "b": {"600 K": 3.5e-05, "900 K": 0.0025}, "c": {"600 K": 6.2e-05, "900 K": 0.0042}}, "undoped_carriers_of_each_sign_per_cm3": {"600 K": 410000000000000.0, "900 K": 3.2e+16}, "fermi_level_above_the_conduction_band_bottom_eV": {"300 K": [-0.03, 0.05, 0.25, null], "600 K": [-0.12, 0.02, 0.24, null], "900 K": [-0.23, -0.04, 0.21, null]}, "conductivity_mass_in_electron_masses": {"300 K": [0.24, 0.25, 0.36, null], "600 K": [0.27, 0.29, 0.38, null], "900 K": [0.32, 0.33, 0.4, null]}, "seebeck_mass_in_electron_masses": {"300 K": [0.24, 0.25, 0.29, null], "600 K": [0.26, 0.26, 0.31, null], "900 K": [0.28, 0.29, 0.35, null]}, "highest_power_factor_over_relaxation_time_1e10_W_per_m_K2_s": {"300 K": 2.1, "600 K": 8.1, "900 K": 18}, "doping_at_that_power_factor_per_cm3": {"300 K": 9e+18, "600 K": 4e+20, "900 K": 5e+20}, "seebeck_coefficient_at_that_power_factor_microvolt_per_K": {"300 K": -141, "600 K": -59, "900 K": -85}, "with_a_coefficient_of_at_least_100_microvolt_per_K": {"highest_power_factor_over_relaxation_time_1e10_W_per_m_K2_s": {"600 K": 5.4, "900 K": 13}, "doping_at_that_power_factor_per_cm3": {"600 K": 3e+19, "900 K": 2e+20}, "seebeck_coefficient_at_that_power_factor_microvolt_per_K": {"600 K": -136, "900 K": -101}}, "gap_of_these_bands_eV": 1.09}, "structure": {"cell": {"a": 7.134, "b": 9.409, "c": 7.241}, "sites": [["Sr", "8g", 0.25, 0.0302, 0.25], ["Ca", "4e", 0, 0.25, 0.9323], ["As", "4e", 0, 0.25, 0.516], ["N", "4a", 0, 0, 0]], "relaxed_in": "r²SCAN+rVV10", "starting_structure": "a calculated one, made by putting other elements into a structure from the Materials Project or the Crystallography Open Database and relaxing it with the learned potential PET-OMat"}, "ground_state": {"method": "r²SCAN+rVV10", "program": "dft", "energy_above_hull_meV_per_atom": 16, "magnetic_order": "none"}, "notes_on_the_results": {"notes": ["HSE06's levels were calculated at every k-point. A rough fit to them, from r²SCAN's bands, served only to choose the first of those k-points.", "The bands have a gap of 1.09 eV, against a gap of 0.73 eV in r²SCAN with spin–orbit coupling.", "Within 0.3 eV of their bottom, the conduction bands have minima at Γ (one valley).", "The sums count the calculated bands' states within 1.2 eV of the band edges, with BoltzTraP2's limit on the Fermi function's argument (fd._FD_XMAX) set to 60. For the second set, our script finds the mean squared velocity at each energy in bins of 0.005 meV, on up to eight randomly shifted k-meshes.", "BoltzTraP2 interpolated the bands from 101 k-points that symmetry leaves distinct, and misses further points near the edges by about 1 meV. As a check, the sums were repeated with those further points in the interpolation, with other random shifts. That changes the given tables of Seebeck coefficients and conductivities by 1% or less, with a coefficient's size taken as at least 86 μV/K and at most 500.", "The undoped values hang on the gap, and the coefficient above all on the assumption that electrons and holes have the same relaxation time. At 600 and 900 K they hold only for a perfect crystal, since a real one's defects can outnumber so few carriers. At 300 K so few carriers cross the gap that they aren't given.", "A null Seebeck coefficient at one doping is where the Fermi level would lie over 0.5 eV beyond the gap, which wasn't calculated.", "The highest power factor is sought among the dopings of 10¹⁷ to 10²¹ per cm³ that give the coefficient the carriers' own sign, and leave the Fermi level within 0.5 eV of the gap. At 600 and 900 K it is still rising at one of those limits. At 600 and 900 K its coefficient is under 100 μV/K in size, so the carriers' own conduction of heat would leave a poor thermoelectric.", "The remaining notes are on the crystal's structure and ground state.", "At its size, the gap in r²SCAN+rVV10 is typically 20 to 40% too narrow, by our tests, and can be under half the real one."]}, "run_times": {"this_property": ["r²SCAN single point, 2 runs (10 atoms): 4 s (48 k-points) and 9 s (192 k-points) on 4 vCPUs.", "r²SCAN single point with band energies (10 atoms, 108 k-points, bands at 95 k-points): 5 s on 16 vCPUs (AMD EPYC).", "r²SCAN single point with band energies (10 atoms, 108 k-points, bands at 4 k-points): 9 s on 4 vCPUs (Intel Xeon 6975P-C).", "r²SCAN+SOC single point with band energies, 6 runs (10 atoms, 72 k-points): from 7 s (bands at 6 k-points) to 19 s (bands at 38 k-points) on 16 vCPUs, summing to 76 s.", "Gaussian-process model of a hybrid's correction to the bands, 4 runs: 1 s each on 4 vCPUs (AMD EPYC), summing to 4 s.", "HSE06+SOC single point with band energies, 3 runs (10 atoms, 16 k-points, light settings): from 61 s (bands at 16 k-points) to 68 s (bands at 21 k-points) on 16 vCPUs (AMD EPYC), summing to 3.2 min.", "HSE06+SOC single point with band energies (10 atoms, 16 k-points, bands at 125 k-points, light settings): 23 min on 16 vCPUs (Intel Xeon).", "BoltzTraP2, band interpolation and Boltzmann transport, 2 runs (10 atoms, 8 bands): 24 s (101 irreducible k-points) and 28 s (125 irreducible k-points) on 4 vCPUs (AMD EPYC).", "BoltzTraP2, band interpolation and search for valleys (10 atoms, 8 bands, 101 irreducible k-points): 10 s on 4 vCPUs (AMD EPYC).", "Together these used 7.4 vCPU-hours."]}}